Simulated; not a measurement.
{"formula": "Ca3AgAu2", "space_group": "P4/mmm", "property": "Mössbauer parameters", "of": {"nucleus": "197Au"}, "method": {"name": "r²SCAN", "program": "dft", "known_error": "In our tests on ten salts, and no alloy, its splittings missed the measured ones by 0.4 mm/s on average, and by as much where they were small."}, "notes": ["The parameters are for atoms at rest. They are calculated with harder PAW data than usual. Velocities are for the γ ray of 77.3 keV. The splitting has the sign of eQVzz, for the ground level's tabulated quadrupole moment Q of +547 mb (Stone, IAEA, INDC(NDS)-0833, 2021).", "Spin–orbit coupling is left out, which can move the gradients at and beside Au. In our tests it moved some heavy elements' by next to nothing, and Bi's in Bi₂Se₃ by over half.", "The line was fitted to shifts from −1.47 to +2.45 mm/s, so one outside that range may be further off."], "values": {"sites": {"Au": {"isomer_shift_mm_per_s": null}}}, "structure": {"cell": {"a": 3.633, "c": 10.888}, "sites": [["Ca", "1a", 0, 0, 0], ["Ca", "2g", 0, 0, 0.3251], ["Ag", "1d", 0.5, 0.5, 0.5], ["Au", "2h", 0.5, 0.5, 0.1661]], "relaxed_in": "r²SCAN", "starting_structure": "a calculated one from the Alexandria database"}, "ground_state": {"method": "r²SCAN", "program": "dft", "energy_above_hull_meV_per_atom": 35, "magnetic_order": "none"}, "notes_on_the_results": {"notes": ["At Au the isomer shift comes out as +6.55 mm/s.", "At Au the calculation gives a quadrupole splitting of −0.01 mm/s, from Vzz = −0.075 along c and η = 0 (a coarser mesh of k-points changes it by 0.03 mm/s), with Vzz in 10²¹ V/m². The mesh changes the quadrupole splitting by more than its size, so it isn't given as a value.", "By Löwdin's projections, Au's d orbitals hold 9.70 electrons, and dxy + dx²−y² − (dxz + dyz)/2 − dz² is 0.00, with z along the axis of Vzz. These counts move charge from anions to cations, so they compare only between sites with like neighbours, and to about 0.03 electron. A positive imbalance makes Vzz more positive, but uneven p orbitals, which aren't counted, often outweigh it.", "The isomer shift is against a source in Pt, from the density at the nucleus by a straight line that is fitted to the measured shifts of 12 sites. It misses those by nearly a fifth of their range, so the shift isn't given as a value."]}, "run_times": {"this_property": ["r²SCAN single point with electric field gradients (6 atoms, 2,890 k-points, 800 eV cutoff): 13 s on 16 vCPUs (AMD EPYC).", "r²SCAN single point with electric field gradients (6 atoms, 1,296 k-points, 800 eV cutoff): 75 s on 4 vCPUs (Intel Xeon).", "r²SCAN single point (6 atoms, 588 k-points): 11 s on 4 vCPUs (AMD EPYC).", "Together these used 9.2 vCPU-minutes."]}}